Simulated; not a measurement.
{"formula": "SnTe", "space_group": "Fm-3m", "property": "relaxed structure and ground state", "method": {"name": "r²SCAN", "program": "dft", "spin_orbit_shift_from": {"band gap": "r²SCAN+SOC", "formation energy": "r²SCAN+SOC"}, "in_general": "The crystal is relaxed with density functional theory in a plane-wave PAW code, using r²SCAN, a meta-GGA functional, with spin. DFT starts from a learned potential's guess (PET-MAD or PET-OMat) where that lies near the starting structure, and from the starting structure too where the guess goes far. A few collinear magnetic orders are tried wherever a moment survives, and the relaxation keeps the starting symmetry unless such an order lowers it. All this is at 0 K, for perfectly ordered crystals, without zero-point energy, spin–orbit coupling, a Hubbard U or long-range dispersion forces."}, "values": {"volume_Å3_per_atom": 32.3, "density_g_per_cm3": 6.33, "formation_energy_eV_per_atom": -0.26, "cohesive_energy_eV_per_atom": 3.03, "band_gap_eV": 0.13, "least_direct_gap_eV": 0.13, "formation_energy_with_spin_orbit_eV_per_atom": -0.246, "band_gap_with_spin_orbit_eV": 0.1, "magnetic_order": "none"}, "structure": {"cell": {"a": 6.37}, "sites": [["Sn", "4a", 0, 0, 0], ["Te", "4b", 0.5, 0.5, 0.5]], "relaxed_in": "r²SCAN", "starting_structure": "a measured one from the Crystallography Open Database", "before_relaxation": {"space_group": "Fm-3m", "cell": {"a": 6.32}, "sites": [["Sn", "4a", 0, 0, 0], ["Te", "4b", 0.5, 0.5, 0.5]]}}, "measured": ["Measured at an unlisted temperature: a = 6.320 Å (Russian Journal of Inorganic Chemistry 31, 729, 1986; COD 4031692). The relaxed volume is 2.4% larger."], "notes_on_the_results": {"notes": ["Relaxed SnTe: space group Fm-3m, 2 atoms in the primitive cell, 32.30 Å³ per atom, 6.33 g/cm³", "Neighbours: Sn has 6 Te at 3.18 Å [SnTe₆ octahedron]. Te has 6 Sn at 3.18 Å.", "Formation energy: −0.260 eV per atom, from grey Sn (space group Fd-3m) and trigonal Te (space group P3_121).", "Magnetism: no moments survive from a start with parallel spins.", "Band gap (r²SCAN): 0.13 eV, direct, at L.", "Band gap in r²SCAN, with spin–orbit coupling: 0.10 eV, against 0.13 eV without it. With it the gap is direct, or nearly so. The gaps alone don't show whether the coupling has inverted the bands.", "In r²SCAN the coupling raises the formation energy by 0.014 eV per atom, to −0.246."]}, "run_times": {"this_calculation": ["r²SCAN single point, 3 runs (2 atoms): from 1 s (6×6×6 k-mesh) to 2 s (8×8×8 k-mesh) on 4 vCPUs (Intel Xeon), summing to 5 s.", "r²SCAN relaxation (2 atoms, 7×7×7 k-mesh, 4 steps): 4 s on 4 vCPUs (Intel Xeon).", "r²SCAN single point with band energies, 3 runs (2 atoms, 7×7×7 k-mesh): from 1 s (bands at 3 k-points) to 8 s (bands at 15 k-points) on 4 vCPUs (Intel Xeon), summing to 11 s.", "r²SCAN+SOC single point with band energies, 2 runs (2 atoms, 6×6×6 k-mesh): 4 s (bands at 9 k-points) and 9 s (with a search for the band edges over many further k-points) on 4 vCPUs (Intel Xeon).", "Together these used 2.2 vCPU-minutes."]}}